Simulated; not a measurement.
{"material": "amorphous Nd₀.₉Sc₀.₁O₁.₅ on GaN", "family": "amorphous insulators on GaN and silicon carbide", "design": {"channel": "GaN", "host": "Nd", "guest": "Sc", "share": 0.1, "nitrogen": 0}, "what": "band alignment of amorphous Nd₀.₉Sc₀.₁O₁.₅ on GaN(0001)", "method": "The line-up is the mean of 10 stacks in r²SCAN, and the insulator's edges are the median of 6 vibrating cells in dielectric-dependent PBE0. All were quenched with the learned potential PET-MAD. The channel's edges are HSE06's, with spin–orbit coupling. The code is our DFT code, but for the channel's lattice and spin–orbit shift and the permittivity, which are VASP's. The interfaces are abrupt, with no interlayer. A stack has a gap if r²SCAN gives it over 0.3 eV at its one k-point. The others are averaged in, and the barriers are unsound if they are the majority. The optical permittivity is from r²SCAN in VASP.", "check_against_measurements": {"summary": "Barriers for holes were compared with 18 photoemission values from three groups, mostly of simple oxides on GaN. A change of insulator within one group's values was 0.63 eV off, against 1.03 eV for predicting no change, but among the metal oxides alone it was hardly better than predicting no change. Barriers for electrons failed the same check (1.6 eV off, no better than no change), and oxynitrides, the interface's own dipole and the other properties are unchecked.", "properties": {"barrier for holes": {"bar": "missed, with an error in a change of 0.63 eV, where 0.5 was allowed and predicting no change gives 1.03", "least_change_taken_as_resolved": "0.65 eV"}}, "failed": {"barrier for electrons": "an error in a change of 1.63 eV, against a bar of 0.50 and 1.60 for predicting no change"}}, "known_limit": "Against 12 measured cases on GaN and SiC, ten of this method's conduction edges were within about 0.8 eV, as often high as low. MgO's was about 3 eV too low, and that of an oxide of Al and Ti 1.5 eV too high. So a change in the barrier for electrons between insulators was no better than predicting none. Where our DFT code holds a lanthanide's 4f shell in the core, it uses pslibrary's PAW files with an added f projector. That projector was set by agreement with VASP, so a repeat in VASP isn't wholly independent.", "caveats": ["The learned potential treated Nd as La. DFT has Nd with its 4f shell in the core, so the edges leave out any 4f levels.", "By our own rule, a cell is partly crystallised if its cations' strongest Bragg peak is over half a perfect crystal's. Glassy ones have 0.15 to 0.4 of it, and some lie between.", "The hybrid's gaps of these glasses can miss those of real films by about 2 eV either way. Silica's is 9.9 eV against a measured 8.9 (Afanas'ev and Stesmans, 2000), and MgO's barriers on GaN are 2.3 eV for holes and 0.1 for electrons, against a measured 1.2 and 2.8 (Supardan and colleagues, 2019)."], "percent_of_stacks_with_a_gap": 100.0, "channel_gap_ev": 3.154, "values": {"electron_barrier_ev": 1.665, "hole_barrier_ev": 0.331, "insulator_gap_ev": 5.15, "density_g_cm3": 6.361, "optical_permittivity": 4.146}, "standard_errors_of_sampling": {"electron_barrier_ev": 0.179, "hole_barrier_ev": 0.128, "insulator_gap_ev": 0.121, "density_g_cm3": 0.075, "optical_permittivity": 0.038}, "partly_crystallised_but_counted_with_the_rest": {"stacks": "1 of 10", "cells_of_the_glass": "1 of 6"}, "definitions": "The barrier for holes is the channel's valence edge less the insulator's, and that for electrons is the insulator's conduction edge less the channel's. By our own rule, the glass's valence edge passes over one filled level for every 20 anions, which in oxides usually puts it 0.2 to 0.7 eV under the highest, and with nitrogen can put it further. Its conduction edge passes over up to as many empty levels that are spread over fewer than ten atoms.", "run_times": ["r²SCAN and HSE06 on the channel's crystal in our DFT code (4 atoms): 11 s on 16 vCPUs (Intel Xeon).", "melt, quench and vibrations of the glass with PET-MAD, 6 runs (95 atoms): 1,651 to 2,562 s each on 4 vCPUs (AMD EPYC).", "r²SCAN relaxation of the glass in our DFT code, 6 runs (95 atoms): 391 to 532 s each on 16 vCPUs (AMD EPYC, Intel Xeon).", "levels of the glass in our DFT code, once with HSE06 and twice with dielectric-dependent PBE0, 6 runs (95 atoms): 216 to 703 s each on 16 vCPUs (AMD EPYC, Intel Xeon).", "melt and quench of the insulator on the channel with PET-MAD, 10 runs (277 atoms): 896 to 1,455 s each on 16 vCPUs (AMD EPYC, Intel Xeon).", "r²SCAN relaxation of the stack in our DFT code, 10 runs (367 atoms): 586 to 1,243 s each on 16 vCPUs (AMD EPYC, Intel Xeon)."]}